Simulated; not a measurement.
{"formula": "RbGeBr3", "space_group": "Pna2_1", "property": "lattice thermal conductivity", "of": {"temperature_K": 600}, "method": {"name": "the phonons' Boltzmann equation with three-phonon, four-phonon and isotope scattering, and wave-like tunnelling between branches, on forces from r²SCAN+rVV10", "program": "The DFT code, phono3py 4.13 and FourPhonon 1.3, with our own scripts for the force constants", "known_error": "In our tests near 300 K, some in PBEsol, crystals that were too anharmonic for this method or had imaginary modes came out at 0.3 to 4 times the measured value."}, "notes": ["An element's sites are numbered in the order in which the structure lists them.", "Wavevectors q are in the reciprocal axes of the conventional cell.", "The remaining notes are on the crystal's structure and ground state.", "The gap of a halide in r²SCAN+rVV10 is typically 25 to 35% too narrow, by our tests."], "caution": "Some of these results are doubtful; see the notes after them.", "values": {"conductivity_W_per_m_K": null}, "structure": {"cell": {"a": 8.187, "b": 7.407, "c": 11.17}, "sites": [["Rb", "4a", 0.0911, 0.0395, 0], ["Ge", "4a", 0.0338, 0.5184, 0.2303], ["Br", "4a", 0.0065, 0.5799, 0.0082], ["Br", "4a", 0.1816, 0.8089, 0.2832], ["Br", "4a", 0.2051, 0.8307, 0.7104]], "relaxed_in": "r²SCAN+rVV10", "starting_structure": "a measured one from the Crystallography Open Database"}, "ground_state": {"method": "r²SCAN+rVV10", "program": "dft", "energy_above_hull_meV_per_atom": 0, "magnetic_order": "none"}, "notes_on_the_results": {"notes": ["The conductivity isn't settled, since in displacements as large as thermal motion's at 600 K the cubic forces are 37.7% of the harmonic ones, and we trust force constants of the lattice at rest only up to 30%. The fitted force constants give no imaginary phonon.", "Its phonons' widths are on average 23.3% of their frequencies, counting none as over 100%, where we trust this perturbation theory only up to 8%. Without four-phonon scattering, whose calculated rates are unsure once they are so high, the mean width would be 14.0%. The solution itself came to 0.25 W/(m K), as a mean over directions. That and the figures below may be far off, and count as no values. In our tests, crystals that were too anharmonic mostly came out at 0.4 to 0.9 times their measured conductivities, but CuI at 4 times. The force constants were fitted to the forces in 70 randomly displaced supercells, with Born charges found by perturbation theory with r²SCAN.", "By direction, the solution came to 0.26 W/(m K) along a, 0.23 along b and 0.25 along c.", "The heat capacity is 1.22 MJ/(m³ K). In displacements as large as classical thermal motion's, the cubic forces are 38% of the harmonic ones. The strongest bonds set that figure, which says little of a loosely held atom. Over all the modes, most of which carry little heat, the phonons' widths are on average 23.3% of their frequencies, and would be 14.0% without four-phonon scattering. Four-phonon collisions make 33% of the scattering of those that carry the heat.", "Half of the heat is carried by phonons below 23 cm⁻¹, and nine tenths below 180, in a spectrum that reaches 217 and whose widest gap runs from 113 to 148. Half is carried by free paths of over 0.81 nm, in modes that hold 2.0% of the heat capacity. Half is carried by phonons that are faster than 1.2 km/s, and half by those that live longer than 0.98 ps. These medians follow whichever modes still carry the heat, so more scattering can raise them.", "By frequency, in steps of 20 cm⁻¹ from zero, the shares of the heat are 46, 13, 6, 3, 1, 2, 0, 4, 15 and 9%, with 1% above 200. By branch, counted from the lowest at each wavevector, the first 6 carry 19, 16, 16, 2, 2 and 1%, and the other 54 together 44%.", "These are the 8 modes with the largest shares of the heat on this mesh of 315 wavevectors, each with its number of equivalent wavevectors, its frequency, speed and lifetime, and their joint share: branch 3 at q = (0, 1/9, 0), ×2, 10 cm⁻¹, 2.0 km/s, 7.0 ps, 2.4%; branch 3 at q = (0, 0, 1/5), ×2, 17 cm⁻¹, 2.6 km/s, 3.1 ps, 2.3%; branch 3 at q = (0, 1/9, 1/5), ×4, 19 cm⁻¹, 2.4 km/s, 2.4 ps, 2.3%; branch 3 at q = (1/7, 0, 0), ×2, 13 cm⁻¹, 2.2 km/s, 4.0 ps, 2.0%; branch 1 at q = (1/7, 1/9, 1/5), ×8, 10 cm⁻¹, 1.2 km/s, 4.1 ps, 2.0%; branch 2 at q = (0, 1/9, 0), ×2, 7 cm⁻¹, 1.4 km/s, 10 ps, 1.8%; branch 3 at q = (1/7, 0, 1/5), ×4, 20 cm⁻¹, 2.3 km/s, 2.0 ps, 1.8%; branch 3 at q = (1/7, 1/9, 0), ×4, 19 cm⁻¹, 2.0 km/s, 2.5 ps, 1.8%. The modes nearest Γ also stand for the longer waves that the mesh misses, so their shares, and those of the lowest frequencies, depend on the mesh. The four-phonon rates are sampled at random, so the lifetime and share of a mode that is scattered mostly that way can be far off.", "It would be 16% higher without four-phonon scattering, the same with one isotope of each element, and the same by relaxation times, which treat every collision as resisting the flow. Tunnelling between modes gives 71% of it, or 0.18 W/(m K), which is left out of the shares of the heat above. Our own correction for the longest sound waves, which phono3py's mesh samples poorly, gives 4% of the conductivity. In grains of 100 nm, whose walls scatter every phonon, it is 0.25 W/(m K), or 100% as much. That includes 0.18 W/(m K) of tunnelling, which was calculated again with the walls' scattering added to the modes' widths. Of the heat in those grains, tunnelling aside, half is carried below 25 cm⁻¹ and nine tenths below 180, and the lowest three branches carry 50%. With tunnelling, the conductivity within such a grain is 0.26 W/(m K) along a, 0.22 along b and 0.25 along c. Tunnelling isn't calculated again for the mean values without four-phonon scattering and with one isotope of each element, but is held at 0.18 W/(m K).", "By the fitted force constants, the lowest optical mode at Γ is 27 cm⁻¹, moving the atoms mostly along b, with 65% of its kinetic energy on Br (33% on Br3 and 18% on Br2), 19% on Rb and 16% on Ge; and the lowest mode of the waves that double the cell, at q = (0, 0, 1/2), is 18 cm⁻¹, moving the atoms mostly along b, with 62% of its kinetic energy on Br (24% on Br3 and 20% on Br2), 21% on Rb and 17% on Ge. Under 40 cm⁻¹ the fit can be off by tens of cm⁻¹, and can hide a weak instability. A mode can be low because its atoms are heavy, so these shares needn't show which atom is held most loosely.", "At 600 K its phonons are strongly damped. Heat then also shifts their frequencies, which is left out, and can change the value by a third or more.", "A separate calculation of its harmonic spectrum, by frozen waves, found no imaginary mode at its own wavevectors."]}, "run_times": {"this_property": ["Drawing of randomly displaced supercells: 2 s on 4 vCPUs (AMD EPYC).", "r²SCAN+rVV10 single point, 74 runs: from 7 s (60 atoms, 2 k-points) to 31 s (100 atoms, 4 k-points) on 16 vCPUs (AMD EPYC), summing to 18 min.", "r²SCAN DFPT permittivity and Born charges with their ground state (20 atoms, 24 k-points, 100-point k-mesh for the density and further k-points of its own for the field's response): 99 s on 16 vCPUs (AMD EPYC).", "phono3py and FourPhonon, phonon Boltzmann transport with three-phonon scattering and randomly sampled four-phonon processes, after a fit of force constants to given forces (20 atoms, 315 three-phonon q-points): 6.8 min on 16 vCPUs (Intel Xeon).", "Together these used 6.9 vCPU-hours."]}}